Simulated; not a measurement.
{"formula": "BaPuO4", "space_group": "Pbcm", "property": "electric field gradients and quadrupole couplings", "method": {"name": "r²SCAN+U (U = 1 eV on Pu)", "program": "dft", "known_error": "In our tests on 74 crystals, none a known magnet or with a U, 83 quadrupole couplings lay typically 10% from the measured ones, but small ones can be far off, and in four salts with nearly degenerate d orbitals Fe's Mössbauer splittings were mostly 1.6 to 3 times too large."}, "notes": ["The gradients are for atoms at rest. Vzz is the tensor's principal value of largest size. A coupling is the size of eQVzz/h, for the isotope's tabulated quadrupole moment Q (Stone, IAEA, INDC(NDS)-0833, 2021). A site's number counts its element's sites in the structure's order.", "Spin–orbit coupling is left out, which can move the gradients at and beside Pu. In our tests it moved some heavy elements' by next to nothing, and Bi's in Bi₂Se₃ by over half.", "The gradients are those of the magnetic state, whose order, uneven filling of the orbitals or slight distortion can give a site a gradient or an asymmetry that the structure's symmetry forbids. Where it makes a site's atoms differ, the largest is given. An NQR line leaves out the hyperfine field of that order, which would split it.", "The remaining notes are on the crystal's structure and ground state.", "With spin–orbit coupling a gap in r²SCAN+U is usually too narrow, so it needn't be nearer the real one than the gap without.", "r²SCAN+U can choose the wrong magnetic order, or give one to a crystal that really has none."], "caution": "Some of these results are doubtful; see the notes after them.", "structure": {"cell": {"a": 5.646, "b": 8.151, "c": 8.277}, "sites": [["Ba", "4d", 0.47, 0.2003, 0.25], ["Pu", "4a", 0, 0, 0], ["O", "4c", 0.1548, 0.25, 0], ["O", "4d", 0.1201, 0.5253, 0.25], ["O", "8e", 0.2917, 0.5743, 0.571]], "relaxed_in": "r²SCAN+U (U = 1 eV on Pu)", "starting_structure": "a calculated one from the Alexandria database"}, "values": {"sites": {"Ba": {"Vzz_1e21_V_per_m2": 4.49, "asymmetry": 0.44, "isotope": "137Ba", "quadrupole_coupling_size_MHz": 25.6, "highest_NQR_line_MHz": 13.2}, "Pu": {"Vzz_1e21_V_per_m2": null}, "O1": {"Vzz_1e21_V_per_m2": 2.58, "asymmetry": 0.98, "isotope": "17O", "quadrupole_coupling_size_MHz": 1.6, "highest_NQR_line_MHz": 0.424}, "O2": {"Vzz_1e21_V_per_m2": -3.04, "asymmetry": 0.6, "Vzz_axis": "at 72° to its shortest bond (to Pu)", "isotope": "17O", "quadrupole_coupling_size_MHz": 1.88, "highest_NQR_line_MHz": 0.532}, "O3": {"Vzz_1e21_V_per_m2": 4.92, "asymmetry": 0.18, "Vzz_axis": "towards a neighbouring Pu", "isotope": "17O", "quadrupole_coupling_size_MHz": 3.04, "highest_NQR_line_MHz": 0.907}}}, "ground_state": {"method": "r²SCAN+U", "program": "dft", "energy_above_hull_meV_per_atom": 0, "magnetic_order": "ferromagnetic", "kind_of_order_is_decided_in_this_method": false}, "notes_on_the_results": {"notes": ["In 10²¹ V/m², Vzz comes out as +84.0 (asymmetry 0.24) at Pu. That isn't given as a value, since the f shell may be partly filled, and this calculation can't be relied on for which of its orbitals are filled.", "By Löwdin's projections, O1's p orbital along the axis of Vzz holds 1.54 electrons, and the two across it 1.63 each on average; O2's p orbital along the axis of Vzz holds 1.64 electrons, and the two across it 1.57 each on average; O3's p orbital along the axis of Vzz holds 1.44 electrons, and the two across it 1.58 each on average. These counts move charge from anions to cations, so they compare only between sites with like neighbours, and to about 0.03 electron. In our tests an imbalance of under 0.2 electron followed the gradient poorly.", "Where the asymmetry is near 1, Vzz's sign and axis say little.", "The remaining notes are on the crystal's structure and ground state.", "The ground state's moments on plutonium are the spins alone, without the orbital moments that spin–orbit coupling brings. The real moments on plutonium, and their order, may be quite different, or they may vanish.", "The magnetic order is undecided, since the lowest states are too close to rank with confidence.", "The electrons with a U may settle in several states, and this is the lowest that a search found in this cell."]}, "run_times": {"this_property": ["r²SCAN+U single point with electric field gradients (24 atoms, 128 k-points, spin-polarised): 1.9 min on 16 vCPUs (Intel Xeon).", "r²SCAN+U single point (24 atoms, 128 k-points, spin-polarised): 48 s on 16 vCPUs (AMD EPYC).", "Together these used 43 vCPU-minutes."]}}